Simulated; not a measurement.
{"step": "cyclo[C(CHCH)CHCHCHCH]* → cyclo[C(CHC)CHCHCHCH]* + H*", "face": "Ni₂Al₃(10-11)", "about": "Part of a network of reactions for the thermal atomic layer deposition of Ni2Al3 on itself. The slab was cut from the crystal at rev-vdW-DF2's lattice (a = 4.023, c = 4.895 Å), and is 8.5 Å thick, with its lowest 56% of atoms held and Al outermost. In rev-vdW-DF2 it had the lowest surface energy of 27 endings of 9 low-index faces that aren't polar, each in its smallest cell, at chemical potentials midway between those of the film's equilibria with its two neighbouring solids. In rev-vdW-DF2's tests of this slab with Cl, CO and an adatom, a finer k-mesh than the energies' moved an energy of adsorption by up to 0.01 eV (0.9%), a wider cell (where the site was the same) by 0.01 eV (0.9%), and more held layers by 0.04 eV (2.9%), where the percentages are of those energies' mean size.", "method": "Plane-wave PAW DFT in our DFT code. rev-vdW-DF2 made the structures and vibrations, from starts that learned potentials proposed, and r²SCAN+rVV10, optB88-vdW and RPBE are single points on those structures. optB88-vdW is close kin to rev-vdW-DF2, so their agreement shows little, and RPBE has no dispersion, so it binds large fragments too weakly. A star marks what is adsorbed. Each fragment is alone in its cell on a clean face, where a film that grows is crowded and rough. Energies are electronic, with no zero-point energy unless they say so. The slab is Al60Ni30, with its lowest 50 atoms held, in a cell of 1.21 nm² by 25 Å, with a dipole correction. Its k-mesh is 2×2 shifted for structures and 3×3 for energies, which are extrapolated from a Gaussian smearing of 0.2 eV. Each energy had a search for lower electronic states. rev-vdW-DF2's also tested for a magnet, and the other methods have spin only where it found one. Wavenumbers are with the slab held still, so by the reduced mass the stretch of a bond to one of its atoms is too low, by up to about half where that atom is much the lighter. Reactants and products are each at their lowest found, and apart, from runs that aren't among those timed here. Atoms count as bonded within 1.22 times the sum of their covalent radii plus 0.1 Å, and hollows of different stacking aren't told apart.", "search": "The learned potential PET-MAD began 18 scans and 40 guesses with the bonds half made, and refined the lowest, which it also tried at 24 other places. Another learned potential climbed from 32 copies of the lowest tops. DFT tried 3 of the lowest paths, and a lower one may exist. Moves between sites and conformers are taken to be faster than the step. One calculator jumped between all these structures, which is the likely cause of any warning on its trajectory's energy.", "known_errors": ["Against 15 barriers of small molecules on Ru, Rh, Ir and NiAl, derived from measurements (three are those of functionals that match molecular beams, one of them RPBE), the mean absolute error was 0.41 eV (46% of the mean size) in rev-vdW-DF2, 0.50 (55%) in r²SCAN+rVV10, 0.35 (39%) in optB88-vdW and 0.16 (18%) in RPBE. On average rev-vdW-DF2 put the 7 from the gas 0.56 eV (77%) too low, the 5 splittings on the surface 0.29 eV (31%) too low and the 3 recombinations 0.28 eV (22%) too high. In rev-vdW-DF2, 29 differences between them of over 0.2 eV (0.87 on average) were 58% off, and 86% had the right sign. So rev-vdW-DF2 missed our pass mark (0.2 eV and 25%, with differences under 50% off and 85% right in sign). RPBE met it. Trends between faces are barely tested. No measured case had a halogen, a precursor or a large ligand, or was on Mo or a silicide.", "A random 162 steps were searched again on PET-MAD alone, about three times as hard and from another seed. In rev-vdW-DF2 its top was over 0.1 eV lower (about 14% of a typical barrier) in 24, and that much higher in 11. Only 10 of the lower ones were converged saddles that lead to the products, and those were at most 0.5 eV lower.", "As a test of the program alone, VASP made r²SCAN+rVV10 single points on the same structures for 1099 steps of smaller fragments without spin. Its barriers differed from our DFT code's by a mean 0.004 eV (0.6% of their mean size), and by at most 0.03."], "outcome": "The top is a saddle that was converged on DFT's forces, with a negative curvature along its mode. DFT relaxations from its two sides gave the structures before and after it. Those could stop at 0.05 eV/Å, so either may be a shelf and no true minimum.", "top_above_the_reactants_eV": {"rev-vdW-DF2": 0.92, "r²SCAN+rVV10": 0.93, "optB88-vdW": 0.94, "RPBE": 0.98, "range": "0.06 eV, 6% of their mean size (0.02 eV without RPBE)"}, "reaction_energy_eV": {"rev-vdW-DF2": -0.2, "r²SCAN+rVV10": -0.25, "optB88-vdW": -0.25, "RPBE": -0.2, "range": "0.05 eV, 22% of their mean size (0.05 eV without RPBE)", "signs": "agree"}, "rates": {"about": "By transition-state theory, at kT/h over the highest in free energy of the top and the two sides, with no tunnelling, diffusion or count of equivalent paths. Where two fragments meet, a constant is per site, and is to be multiplied by both coverages. The adsorbate's atoms vibrate harmonically on a rigid slab, with imaginary modes and those under 50 cm⁻¹ raised to that, which understates the entropy of what is loosely bound.", "°C": [200, 300, 400], "forward": {"rev-vdW-DF2_zero_point_change_to_the_top_eV": -0.13, "rev-vdW-DF2_prefactor_over_the_top_at_300_°C_per_s": "1.4e+13", "log10_rate_constant_per_s": {"rev-vdW-DF2": [4.6, 6.2, 7.3], "r²SCAN+rVV10": [4.5, 6.1, 7.2], "optB88-vdW": [4.4, 6.0, 7.1], "RPBE": [4.0, 5.7, 6.8], "range": [0.6, 0.5, 0.5], "range_without_RPBE": [0.2, 0.2, 0.2]}}, "backward": {"rev-vdW-DF2_zero_point_change_to_the_top_eV": -0.01, "rev-vdW-DF2_prefactor_over_the_top_at_300_°C_per_s": "9.3e+12", "log10_rate_constant_per_s": {"rev-vdW-DF2": [1.1, 3.2, 4.7], "r²SCAN+rVV10": [0.5, 2.7, 4.2], "optB88-vdW": [0.3, 2.6, 4.1], "RPBE": [0.5, 2.7, 4.2], "range": [0.8, 0.6, 0.6], "range_without_RPBE": [0.8, 0.6, 0.6]}}}, "in_rev-vdW-DF2": {"apart": {"cyclo[C(CHCH)CHCHCHCH]*": "C to 2 Al; C to 1 Al (×3)", "cyclo[C(CHC)CHCHCHCH]*": "C to 4 Al; C to 1 Al (×3)", "H*": "H to 1 Al"}, "along_the_path": {"before": {"eV_against_the_top_on_the_structures_mesh": -0.87, "parting_C1–H2_Å": 1.11, "bonded": "C to 2 Al; C to 1 Al (×3)"}, "top": {"eV_against_the_top_on_the_structures_mesh": 0.0, "parting_C1–H2_Å": 1.72, "bonded": "C to 4 Al; H to 1 Al; C to 1 Al (×3)"}, "after": {"eV_against_the_top_on_the_structures_mesh": -0.7, "parting_C1–H2_Å": 3.25, "bonded": "C to 4 Al; H to 2 Al; C to 1 Al (×3)"}}, "at_the_top": {"bonds_to_the_slab_Å": {"C1–Al(s)": [2.02, 2.16, 2.28, 2.3], "H2–Al(s)": [1.69], "C3–Al(s)": [2.21], "C6–Al(s)": [2.33], "C8–Al(s)": [2.2]}, "own_bonds_Å": {"C1–C3": 1.44, "C3–C5": 1.45, "C5–C6": 1.42, "C6–C8": 1.47, "C8–C10": 1.44, "C5–C12": 1.44, "C10–C12": 1.4}, "bader_charge_e": -3.13, "bader_charges_e": {"C1": -1.49, "C3": -0.32, "C5": -0.03, "C6": -0.35, "C8": -0.42, "C10": -0.08, "C12": -0.15}, "work_function_eV": {"clean": 3.87, "with_it": 3.78}, "largest_move_of_a_slab_atom_Å": 0.19, "wavenumbers_cm-1": "826i 77 124 167 189 242 272 367 392 475 539 580 609 628 676 721 732 752 778 822 861 921 970 1029 1048 1132 1164 1185 1274 1333 1344 1402 1437 1520 2969 3027 3077 3097 3115", "structure_Å": "C1 0.00 0.00 0.99; H2 1.35 -0.76 1.73; C3 -0.85 0.68 1.94; H4 -1.65 0.15 2.48; C5 -0.52 2.03 2.37; C6 0.74 2.63 2.16; H7 1.70 2.11 2.32; C8 0.59 4.08 2.28; H9 1.39 4.74 2.63; C10 -0.78 4.30 2.64; H11 -1.22 5.28 2.84; C12 -1.46 3.08 2.66; H13 -2.52 2.93 2.89; Al(s) -1.72 1.12 -0.05; Al(s) 1.87 -0.97 0.13; Al(s) 1.03 1.66 0.05; Al(s) -0.80 -1.52 -0.06; Al(s) 0.54 4.60 0.14"}}, "run_times": ["a search for a fragment's poses with the learned potential PET-MAD (103 atoms): 651 s on 16 vCPUs (Intel Xeon).", "a search for a step's saddles with the learned potential PET-MAD (103 atoms): 1,886 s on 16 vCPUs (Intel Xeon).", "rev-vdW-DF2 search for a saddle and its ends in our DFT code, with the learned potential PET-MAD choosing the steps, 2 runs (103 atoms): 313 to 587 s each on 16 vCPUs (AMD EPYC).", "rev-vdW-DF2 relaxation of a slab in our DFT code (90 atoms): 31 s on 16 vCPUs (AMD EPYC).", "rev-vdW-DF2 single point on a slab in our DFT code, with a search for lower electronic states, 3 runs (90 to 103 atoms): 43 to 650 s each on 16 vCPUs (Intel Xeon).", "r²SCAN+rVV10 single point on a slab in our DFT code, with a search for lower electronic states, 2 runs (90 to 103 atoms): 135 to 148 s each on 16 vCPUs (AMD EPYC).", "optB88-vdW single point on a slab in our DFT code, with a search for lower electronic states, 2 runs (90 to 103 atoms): 32 to 48 s each on 16 vCPUs (AMD EPYC).", "RPBE single point on a slab in our DFT code, with a search for lower electronic states, 2 runs (90 to 103 atoms): 42 to 79 s each on 16 vCPUs (AMD EPYC, Intel Xeon).", "searches for saddles and their ends with a learned potential, and not DFT (103 atoms): 6 s on one shared H100.", "rev-vdW-DF2 force constants of an adsorbate by finite differences in our DFT code, 3 runs (103 atoms): 384 to 646 s each on 16 vCPUs (AMD EPYC, Intel Xeon)."]}